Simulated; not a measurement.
{"formula": "Y4Rh7Bi6", "space_group": "Im-3m", "property": "optical response and colour of a metal", "method": {"name": "r²SCAN", "program": "dft", "known_error": "In our tests on 21 metals, its reflectance near 633 nm missed the measured one by 4 percentage points in the median, but by 19 to 28 in copper, TiN and AuAl₂, and in an earlier test by 38 in VN."}, "notes": ["The spectrum is that of independent particles, without local fields or spin–orbit coupling. The free electrons' damping isn't calculated, but taken as 0.1 eV. The transitions between bands are smeared by 0.1 eV, and their lifetimes, which would smooth peaks and dips, are left out.", "A reflectance is a flat surface's at normal incidence, and the colour is that of its mirror reflection in daylight. They and ε are means over polarisations. The film is free-standing and has that mean ε, and the sunlight is AM1.5G. The sphere is far smaller than the wavelength, and a value for a range is a mean over photon energy.", "The lowest plasmon is taken as the first energy at which ε₁ rises through zero with an ε₂ under 2, or under 5 if that zero is sharp. The strongest peak of energy loss can lie far higher. Over 8 eV ε₁ often grazes zero, so the plasmon can be many eV wide, and another zero could have counted. Its energy hasn't been tested against measurement."], "structure": {"cell": {"a": 8.932}, "sites": [["Y", "8c", 0.25, 0.25, 0.25], ["Rh", "2a", 0, 0, 0], ["Rh", "12d", 0.25, 0, 0.5], ["Bi", "12e", 0.3151, 0, 0]], "relaxed_in": "r²SCAN", "starting_structure": "a guess, made by putting other elements into a known structure and scaling its cell"}, "values": {"unscreened_plasma_energy_of_free_electrons_eV": 2.71, "lowest_plasmon_eV": 14.33, "interband_onset_eV": null, "reflectance_percent": {"450 nm": 48, "550 nm": 50, "633 nm": 51, "650 nm": 52}, "permittivity_at_633_nm": {"ε1": 1.4, "ε2": 18}, "interband_ε2": {"0.5 eV": 62, "0.75 eV": 42, "1 eV": 31, "1.25 eV": 25, "1.5 eV": 25, "2 eV": 18, "3 eV": 12, "5 eV": 10}, "colour_CIELAB": {"L*": 75, "a*": 2, "b*": 2, "C*": 3}, "sunlight_absorbed_by_an_opaque_piece_percent": 46, "daylight_through_a_10_nm_film_percent": 27, "absorption_of_a_small_sphere_in_water_um2_per_um3": {"400 to 700 nm": 16, "700 to 1350 nm": 5.3}, "mean_interband_ε2_from_800_to_2500_nm": 35}, "ground_state": {"method": "r²SCAN", "program": "dft", "energy_above_hull_meV_per_atom": 6, "magnetic_order": "none"}, "notes_on_the_results": {"notes": ["The mean ε₁ first rises through zero at 0.39 eV, but with an ε₂ of 66 that is too damped to count as a plasmon. The lowest zero that is sharp, or has little loss, is the plasmon at 14.33 eV.", "The mean ε₂ of the transitions between bands is already over 1 at 0.3 eV, the lowest energy that is looked at, so no onset is given. A clear window, in which it stays under 1 just above the plasmon, is looked for only where the plasmon lies under 5 eV.", "The absorption of a small sphere of it in water has no strong, clear peak between 0.5 and 5 eV, but rises to 46 μm² per μm³ by 5 eV. The sphere's plasmon needs ε₁ near −3.5 and a small ε₂."]}, "run_times": {"this_property": ["r²SCAN single point with independent-particle optics (17 atoms, 6×6×6 k-mesh, 285 bands, k·p interpolation between the k-points): 3.7 min on 4 vCPUs (Intel Xeon)."]}}